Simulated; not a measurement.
{"formula": "Y3CoB7", "space_group": "Cmcm", "property": "magnetic ground state among collinear orders", "method": {"name": "r²SCAN", "program": "dft", "known_error": "On metals of V to Ni other than oxides and halides in our tests, it told rightly whether a magnet has a net moment or is an antiferromagnet in 82 of 96, made strong magnets' net moments 14% too large on average, and gave moments to 13 of 22 that have no magnetic order. Its competing phases and elements may have used any of our builds. Put on one zero, their energies agreed within 0.13 meV per atom in nine of ten, but about one magnetic run in fifty ended in another state."}, "notes": ["The moments are spins alone, and a site's is that within a sphere whose radius is about 0.4 of its atom's shortest bond.", "A label such as Y1 counts that element's sites, in the structure's order.", "r²SCAN puts the magnetic metals Cr, Fe and Co too low in energy beside many of their compounds, so one that has been made can seem unstable, most of all where that element is among its competing phases.", "Plain r²SCAN's moments in the antiferromagnetic metals that we tested were about right where the measured ones are large, but 1 to 2 μB too high where those are about 2 μB or less. Plain r²SCAN also gives moments, small or large, to many metals that have no magnetic order."], "caution": "Some of these results are doubtful; see the notes after them.", "structure": {"cell": {"a": 3.41, "b": 15.74, "c": 9.336}, "sites": [["Y", "4c", 0, 0.2438, 0.25], ["Y", "8f", 0, 0.1053, 0.5609], ["Co", "4c", 0, 0.0545, 0.25], ["B", "4c", 0, 0.4611, 0.25], ["B", "8f", 0, 0.2724, 0.5332], ["B", "8f", 0, 0.3705, 0.6531], ["B", "8f", 0, 0.4782, 0.5981]], "relaxed_in": "r²SCAN", "starting_structure": "a calculated one from the Alexandria database"}, "values": {"magnetic_order": "antiferromagnetic", "kind_of_order_is_decided_in_this_method": true, "net_moment_μB_per_formula_unit": 0.0, "site_moments_μB": {"Y1": [0.03, -0.03], "Co": [0.63, -0.63]}, "list_of_orders": [{"order": "the ground state's order (spins opposed in none of the Co–Co pairs at 3.40 Å, all at 4.97 Å and all at 7.92 Å)", "energy_meV_per_magnetic_atom": -11.4}, {"order": "spins opposed in none of the Co–Co pairs at 3.40 Å, all at 4.97 Å and none at 7.92 Å", "energy_meV_per_magnetic_atom": -7.4}, {"order": "spins opposed in all of the Co–Co pairs at 3.40 Å, all at 4.97 Å and half at 7.92 Å", "energy_meV_per_magnetic_atom": -4.7}, {"order": "spins opposed in none of the Co–Co pairs at 3.40 Å, half at 4.97 Å and half at 7.92 Å (0.5 μB on Co)", "energy_meV_per_magnetic_atom": -4.0}, {"order": "no moments", "energy_meV_per_magnetic_atom": 0}]}, "ground_state": {"method": "r²SCAN", "program": "dft", "energy_above_hull_meV_per_atom": 44}, "notes_on_the_results": {"notes": ["By their coarse meshes of k-points, the list's energies can be several meV off.", "Spins are parallel out to 3.41 Å, and opposed in all of the Co–Co pairs at 4.97 Å and in all at 6.03 Å. The spins form alternating (001) layers, 4.7 Å apart.", "This is the lowest state found from 12 collinear starts. The list's distances and energies, per Co, are from rougher runs with fewer k-points, on the structure relaxed from parallel spins. With the two compared states relaxed and with the full k-points, this state lies 14.8 meV per Co below the state without moments."]}}